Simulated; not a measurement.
{"formula": "Bi2GaTaO7", "space_group": "Imma", "property": "refractive index and optical absorption", "method": {"name": "r²SCAN by independent particles, moved to HSE06's gap, without excitons, local fields, phonons or spin–orbit coupling", "program": "dft", "known_error": "In our tests on 54 crystals with direct gaps over 1.2 eV, it missed the refractive index measured below the gap by 3% on average, while Abbe numbers were about a quarter too high, and absorption near the edge was often only half the measured."}, "notes": ["If p, d or f levels of Bi form a band edge, spin–orbit coupling mixes them, which can brighten a weak or forbidden transition, though not one that parity forbids.", "The onsets share the error of HSE06's gap. In our tests on 25 oxides of early transition metals to which it gave 2 to 4 eV, HSE06 missed the measured gap, mostly an edge of absorption, by 0.4 eV on average, and was usually too wide.", "Coordinates of k are in the reciprocal axes of the conventional cell.", "The remaining notes are on the crystal's structure and ground state.", "With spin–orbit coupling a gap in r²SCAN is usually too narrow, so it needn't be nearer the real one than the gap without."], "caution": "Some of these results are doubtful; see the notes after them.", "structure": {"cell": {"a": 7.33, "b": 7.409, "c": 10.426}, "sites": [["Bi", "4a", 0, 0, 0], ["Bi", "4c", 0.25, 0.25, 0.25], ["Ga", "4d", 0.25, 0.25, 0.75], ["Ta", "4b", 0, 0, 0.5], ["O", "4e", 0, 0.25, 0.1273], ["O", "4e", 0, 0.25, 0.428], ["O", "4e", 0, 0.25, 0.8285], ["O", "16j", 0.197, 0.047, 0.6254]], "relaxed_in": "r²SCAN", "starting_structure": "a calculated one from the Materials Project"}, "values": {"refractive_index_at_long_wavelengths": 2.39, "electronic_permittivity": 5.71, "refractive_index_at_589_nm": 2.49, "refractive_index_at_589_nm_by_polarisation": {"along a": 2.55, "along b": 2.43, "along c": 2.49}, "birefringence_at_long_wavelengths": 0.099, "birefringence_at_589_nm": 0.121, "abbe_number": 19, "onset_of_direct_absorption_at_1_per_μm_eV": 3.74, "onset_above_band_gap_eV": 0.58, "onset_of_direct_absorption_at_10_per_μm_eV": 4.31, "direct_absorption_at_589_nm_per_μm": 0, "efficiency_of_an_ideal_solar_cell_0.5_μm_thick_by_direct_absorption_percent": 0.5}, "ground_state": {"method": "r²SCAN", "program": "dft", "energy_above_hull_meV_per_atom": 91, "magnetic_order": "none"}, "notes_on_the_results": {"notes": ["Every transition is moved up by 0.78 eV, which makes the least direct gap 3.27 eV, as in HSE06. The band gap in HSE06 is 3.17 eV, and without phonons nothing is absorbed between the two.", "The transition across r²SCAN's least direct gap, at the zone-boundary point k = (0, 0, 1), is forbidden or nearly so: its Kane energy 2|p|²/m is under 0.01 eV. The first transition at that point whose mean Kane energy is 1 eV or more lies 1.11 eV higher.", "Direct absorption that is under 1 per μm, but can still matter in a thick piece, begins at the least direct gap of 3.27 eV.", "The polarisations' onsets lie close together: their spread, from where one reaches 1 per μm to where all do, is 0.02 eV.", "Up to 10 eV, the mean ε₂, smoothed by 0.1 eV, has a peak of 9.6 at 5.3 eV.", "Sunlight (AM1.5G) offers 1.2 mA/cm² above the band gap of 3.17 eV, of which a film 500 nm thick on a mirror, with no reflection at its front, absorbs 0.2 by direct transitions. With only the radiative loss of a perfect absorber with that gap, a film's efficiency would be 0.5%.", "Spin–orbit coupling, which is left out, narrows the least direct gap by 0.46 eV, and may move the onsets by as much. A solar cell's efficiency could be far from this one.", "The remaining notes are on the crystal's structure and ground state.", "Without spin–orbit coupling, a wide gap in r²SCAN of an oxide of Bi is typically within about 10% of the measured edge of absorption."]}, "run_times": {"this_property": ["HSE06 single point with band energies (22 atoms, 45 k-points, bands at 6 k-points): 43 s on 16 vCPUs (AMD EPYC).", "r²SCAN single point with independent-particle optics (22 atoms, 72 k-points, 36-point k-mesh for the optics, 171 bands, k·p interpolation between the k-points): 83 s on 4 vCPUs (AMD EPYC).", "r²SCAN single point with independent-particle optics (22 atoms, 72 k-points, 1 k-point for the optics, 41 empty bands): 26 s on 4 vCPUs (AMD EPYC).", "Together these used 19 vCPU-minutes."]}}